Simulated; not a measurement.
{"formula": "Mg2SbN3", "space_group": "Cmc2_1", "property": "point defect", "of": {"defect": "Sb vacancy"}, "method": {"name": "HSE06 supercell at one k-point, with the atoms held where r²SCAN left them after a search in PBEsol, and corrected for its size", "program": "VASP 6.6.1, with our DFT code for the band gap and the permittivities, and pydefect 0.10.1 for the correction", "known_error": "This sort of defect wasn't checked systematically, but donors' levels deeper than 0.1 eV were 0.3 eV from measured ones on average, and anion vacancies' 0.5 eV."}, "notes": ["Charges from +3 to −5 were calculated, in a supercell of 72 atoms whose images lie 10.3 Å apart. There, at one mean-value k-point, away from Γ, VASP relaxed 68 defect structures with PBEsol, and then, with r²SCAN, the best at each charge that the defect held. A relaxation stops, often at its first step in the second functional, once it is predicted to gain under 4 meV more in the first or 8 meV in the second, and that gain is counted. One that runs out of steps may have up to 50 meV left. The size correction (after Kumagai and Oba) uses a static permittivity of 8.1 to 10.4 by axis.", "At a charge of −3 or above, the vacancy's holes can bond the anions around it in many ways. So further starting structures brought those anions together, or moved one towards the empty site. The most promising new structures, if any, were also relaxed in r²SCAN, and count where it finds them clearly lower. A still lower one isn't ruled out.", "Only the nearest neighbours are listed, so longer bonds may be left out.", "The remaining notes are on the crystal's structure and ground state.", "The gap in r²SCAN is typically 20 to 30% too narrow, by our tests."], "caution": "Some of these results are doubtful; see the notes after them.", "values": {"host_band_gap_eV": 2.7, "stable_charges": [3, 2, 1, -1], "transition_levels": [{"charges": "+3/+2", "above_valence_band_eV": 0.48, "below_conduction_band_eV": 2.22}, {"charges": "+2/+1", "above_valence_band_eV": 0.79, "below_conduction_band_eV": 1.91}, {"charges": "+1/-1", "above_valence_band_eV": 2.28, "below_conduction_band_eV": 0.42}]}, "structure": {"cell": {"a": 10.257, "b": 5.897, "c": 5.357}, "sites": [["Mg", "8b", 0.1703, 0.1622, 0], ["Sb", "4a", 0, 0.3244, 0.4942], ["N", "4a", 0, 0.347, 0.8752], ["N", "8b", 0.1606, 0.1745, 0.3893]], "relaxed_in": "r²SCAN", "starting_structure": "a calculated one from the Materials Project"}, "ground_state": {"method": "r²SCAN", "program": "our DFT code", "energy_above_hull_meV_per_atom": 0, "magnetic_order": "none"}, "notes_on_the_results": {"notes": ["VASP then ran HSE06 on five of the defect's structures and on the perfect cell, with the atoms held. Those are the states that were stable in r²SCAN or might become so, and the hybrid hasn't tested any other charge. The valence-band top is the perfect cell's highest level, moved by r²SCAN's step from its k-point to the true top, and the gap of 2.7 eV is HSE06's by our DFT code. These values leave out spin–orbit coupling, which hardly changes the ground state's gap.", "As the Fermi level rises through the gap, the defect's charge goes from +3 to +2, then +1, then −1. (+3/+2) lies 0.48 eV above the valence-band top and 2.22 eV below the conduction-band bottom. (+2/+1) lies 0.79 eV above the valence-band top and 1.91 eV below the conduction-band bottom. (+1/−1) lies 2.28 eV above the valence-band top and 0.42 eV below the conduction-band bottom. It takes more than one electron at once (negative U), and there the charge 0 lies 0.32 eV higher.", "Counting from the valence-band top, the study from r²SCAN's energies, in the same gap, has (+3/+2) at 0.35 eV; (+2/+1) at 0.84 eV; (+1/−1) at 2.25 eV.", "At a charge of −1, one N atom nearby moves 2.9 Å, into the empty site, and then has 2 N at 1.33 to 1.38 Å, while one other N atom moves 1.8 Å, and 4 atoms have between them formed 3 N–N bonds of 1.33 to 1.38 Å. At a charge of +1, one N atom nearby moves 2.8 Å, into the empty site, and then has 2 N at 1.19 Å. At a charge of +2, with one unpaired electron and 74% of the atoms' spin on two N and one Sb, one N atom nearby moves 2.7 Å, into the empty site, and then has 2 N at 1.19 Å. At a charge of +3, one N atom nearby moves 2.7 Å, into the empty site, and then has 2 N at 1.19 Å.", "At a charge of −1, HSE06 leaves a force of 1.6 eV/Å, net of any in the perfect cell, on an atom, so that state might gain up to some tenths of an eV by relaxing.", "HSE06 often makes so wide a gap too narrow, by a few tenths of an eV or, in the widest, by over 2 eV, so levels may lie further from one edge or both than is given, and one just inside the true gap may be missed.", "The remaining notes are on the crystal's structure and ground state.", "An estimate puts this formula's other structure higher. It rests on a stored DFT result in our DFT code's r²SCAN+rVV10, shifted by a fit to the scale of our DFT code's r²SCAN. Only the shift depends on a structure that a learned potential relaxed."]}, "run_times": {"this_property": ["Our DFT code, r²SCAN single point (12 atoms, 72 k-points): 8 s on 4 vCPUs (AMD EPYC).", "Our DFT code, HSE06 single point with band energies (12 atoms, 64 k-points, bands at 2 k-points): 38 s on 16 vCPUs (AMD EPYC).", "Our DFT code, r²SCAN single point with band energies (12 atoms, 150 k-points, bands at 4 k-points): 11 s on 4 vCPUs (AMD EPYC).", "Our DFT code, r²SCAN DFPT Γ-point phonons, permittivity and Born charges with their ground state (12 atoms, 96 k-points, further k-points of its own for the field's response): 3.0 min on 4 vCPUs (Intel Xeon Platinum 8488C).", "pydefect, finite-size charge corrections, 82 runs: 2 to 4 s each on 4 vCPUs, summing to 3.3 min.", "Its runs, timed or not, include those on the perfect crystal, and the semilocal search for the defect's structures."]}}